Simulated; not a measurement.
{"property": "capture of carriers at a defect's level", "host": "α-Al₂O₃", "formula": "Al2O3", "space_group": "R-3c", "defect": "Y on a site of Al next to a vacancy of O", "symbol": "Y_Al–v_O", "level": "(-1/-2)", "series": ["Capture at the levels of Y_Al–v_O in α-Al₂O₃", "Capture at the (-1/-2) level of Y_Al in α-Al₂O₃, alone and with a neighbouring defect", "Capture at the (-1/-2) level of v_O in α-Al₂O₃, alone and with a neighbouring defect"], "method": "Every value is calculated by DFT, and not measured, in our plane-wave PAW DFT code. Each is under its method's name: the screened hybrid HSE06; DD-r²SCAN, which is r²SCAN with a share of 1/ε∞ = 0.322 of unscreened exact exchange; the middle-range hybrid HISS; or plain r²SCAN, whose gap is too narrow. The cell has 190 sites, on r²SCAN's lattice, with one mean-value k-point and smooth cutoffs centred on 510 eV (HSE06 and HISS) and 540 eV (DD-r²SCAN and r²SCAN). Each charge's start came from a search of many sites, shapes and spins in r²SCAN and HSE06, on an earlier build. HSE06 relaxed those starts. To find two states that a downhill path joins, one charge's structure is then given the other charge and relaxed. Each method relaxed both states at those spins, and followed each along the line through the minima, with closed shells kept unpolarised. Lower electronic states were searched for at both minima's structures, and not at the other points. The points take a looser SCF tolerance than the default, which moved a test's energy by under 0.2 meV. Where the carrier leaves its orbital on the defect, the difference of the two curves is extended as a straight line. Levels have Kumagai and Oba's correction (Phys. Rev. B 89, 195205), and count from that method's own band edges. The ions beyond the cell are added, as a second vibration that a point charge displaces, to the relaxation energies, Huang–Rhys factors, light, barriers and cross-sections. Cross-sections follow Alkauskas, Yan and Van de Walle (Phys. Rev. B 90, 075202), on each method's anharmonic curves. All take HSE06's electron–phonon coupling with the bands within 26 meV of the edge, uncorrected for the cell's charge, and a point charge's Sommerfeld factor at HSE06's harmonic mean mass. That analysis is by our own code. There is no spin–orbit coupling, dispersion term, vibrational entropy or narrowing of the gap by vibrations.", "lab_check": {"result": "This kind missed most of the marks that were set before it was compared with measurements. Only its levels passed. The figures are HSE06's, mostly for Si, Ge and GaN, and no gate oxide or silicon nitride was checked.", "levels": "Passed in HSE06 and DD-r²SCAN, and missed in the other two. 55 of 57 were found, and missed by 0.13 eV on average (10% of the gap), and by up to 0.67. DD-r²SCAN's missed by 0.13, HISS's by 0.18 and r²SCAN's by 0.28. Differences within a host missed by 0.14 eV, which is 90% of their mean size, though those over 0.2 eV had the right sign in 93% of pairs. The only three in oxides (Ga₂O₃ and ZnO) were all about 0.4 eV too shallow (34 to 71% of their depth). HSE06's gaps of GaN and AlN are 8% too narrow, and the other hybrids' 5 to 16% too wide. Oxides' gaps may be further off.", "relaxation_energies": "Missed. 20 were too large by 0.17 eV on average (53% of the measured mean), as an offset and not a factor, and the other hybrids' were larger still. In GaN about 0.07 eV of that comes from how the measured ones are defined. Changes within a host were good to 28%, and those over 0.1 eV had the right sign in 96% of pairs. Ten phonon energies were 37% too low, largely as they leave out the ions beyond the cell.", "light": "Missed. All 16 energies were too low, by 0.45 eV on average (17%; DD-r²SCAN's missed by 12% and HISS's by 11%) and by up to 1.3 in ZnO, though changes over 0.2 eV within a host all had the right sign. Ten widths in GaN were within 11% on average, but their order was unreliable.", "cross_sections": "Missed badly. 30 of 44 got a value. The 16 that release under three times their relaxation energy were off by a median factor of 10, and by up to 10⁵. The other 14 were off by a median factor of about 6,000, and by up to 10¹⁰ or more, nearly all too low, as were all 7 at attractive centres.", "barriers": "Missed. The cross-sections' own had a value for only 11, which missed by 0.02 eV on average, or as much as their size. Of the 16 classical barriers on the curves, 8 were under 0.1 eV, and the rest were 0.12 to 2.3 eV. So a high barrier or a small cross-section here doesn't show that the real capture is slow."}, "known_error": "A random sample, of 69 levels of 25 defects, was repeated in HSE06 in a cell about twice as large, at one k-point. In gaps over 2 eV the levels moved by 0.3% of the gap on average, the relaxation energies by 1.5% of their mean and the barriers by 5% of theirs. In narrower gaps those were 1.3%, 7% and 27%, the last mostly in a few cases. Cross-sections typically moved under twofold, but at worst by over 10⁵ (in Ge). By the later, fuller set of those repeats, about one in nine distances between the minima, and one in seven Huang–Rhys factors, moved by 10% or more. Searching 26 crossings in all coordinates changed their barriers by about 20% of their mean, and lowered 5 by over 0.1 eV. In a small cell, VASP's HSE06 repeated 172 sums of the two relaxation energies to 0.3% of their mean in the wider gaps, and to 0.5% in the narrower. In one more it ended in another electronic state, and was 55% higher. A barrier that rests on an extended curve is rough. Searching 61 defects again, with three times the random moves, found a lower state at 7 of their 183 stable charges (4%).", "definitions": "Q is the mass-weighted distance along the straight line from the higher charge's minimum (x = 0) to the lower's (x = 1). A charge's relaxation energy is its energy at the other's structure above its own minimum. Its phonon energy is from the cell's curvature along Q about that minimum, and its Huang–Rhys factor counts the phonons in its relaxation. A barrier on the curves is the least classical energy at which the two states meet, with the carrier at its band's edge. Tunnelling or a crossing off the line can make a real activation energy far lower, and a repulsive centre's field adds to it. Marcus's is (released − λ)²/4λ, for the mean relaxation energy λ, where the two are within twofold. A capture is inverted if it releases more than the final charge's relaxation energy. Light's energies are vertical ones, between the level and that band's edge. They're given where they lie in the gap and both charges keep the carrier on the defect, and don't show that it glows. A width is at half height, for a Gaussian. It takes one vibration along the line for all those in the cell, and so is narrower than they would give wherever soft and stiff ones both take part. A cross-section is for direct capture by many phonons alone, into one final structure, and is the coefficient over √(3kT/m), with the density-of-states mass. It leaves out capture through excited or hydrogen-like states, other vibrations, Auger capture and light, so a real one can be far larger. The carrier is taken to be in its band, though many oxides trap holes by themselves. A host's atom between the sites, with an empty site beside it, has sometimes just swung aside by about 1 Å, with its bonds whole. A small v is a vacancy.", "notes_with_values_in_HSE06_unless_they_name_another_method": ["Some of these results are doubtful; see the notes after them."], "band_gap_eV": {"HSE06": 8.11, "DD-r²SCAN": 10.15, "HISS": 9.45, "r²SCAN": 7.15}, "level_above_valence_band_eV": {"HSE06": 7.8, "DD-r²SCAN": 9.09, "HISS": 8.61, "r²SCAN": 7.13}, "distance_between_the_minima_u½Å": {"HSE06": 1.61, "DD-r²SCAN": 1.65, "HISS": 1.69, "r²SCAN": 1.55}, "longest_move_of_an_atom_Å": {"HSE06": 0.19, "DD-r²SCAN": 0.2, "HISS": 0.2, "r²SCAN": 0.18}, "part_of_each_relaxation_energy_from_ions_beyond_the_cell_eV": 0.39, "states": [{"charge": -1, "net_spin_μB": 1, "structure_in_HSE06": "One Y lies 0.44 Å from a 6-fold site of Al, with 7 O at 2.12 to 2.98 Å and 1 Al at 2.70 Å. A 4-fold site of O is empty, 1.46 Å from the Y.", "relaxation_energy_eV": {"HSE06": 1.21, "DD-r²SCAN": 1.27, "HISS": 1.28, "r²SCAN": 1.18}, "phonon_energy_meV": {"HSE06": 51, "DD-r²SCAN": 52, "HISS": 50, "r²SCAN": 52}, "Huang_Rhys_factor": {"HSE06": 20.0, "DD-r²SCAN": 21.0, "HISS": 21.0, "r²SCAN": 19.0}}, {"charge": -2, "net_spin_μB": 0, "structure_in_HSE06": "One Y lies 0.46 Å from a 6-fold site of Al, with 6 O at 2.15 to 2.97 Å and 1 Al at 2.64 Å. A 4-fold site of O is empty, 1.43 Å from the Y.", "relaxation_energy_eV": {"HSE06": 1.16, "DD-r²SCAN": 1.23, "HISS": 1.25, "r²SCAN": 1.1}, "phonon_energy_meV": {"HSE06": 51, "DD-r²SCAN": 52, "HISS": 51, "r²SCAN": 52}, "Huang_Rhys_factor": {"HSE06": 19.0, "DD-r²SCAN": 20.0, "HISS": 20.0, "r²SCAN": 17.0}}], "electron_capture": {"reaction": "Y_Al–v_O(-1) + e⁻ → Y_Al–v_O(-2)", "centre": "repulsive", "energy_released_eV": {"HSE06": 0.31, "DD-r²SCAN": 1.06, "HISS": 0.83, "r²SCAN": 0.02}, "barrier_on_the_curves_eV": {"DD-r²SCAN": 0.01, "HISS": 0.04}, "Marcus's_barrier_eV": {"HSE06": 0.16, "DD-r²SCAN": 0.01, "HISS": 0.04, "r²SCAN": 0.28}, "absorbed_light_that_frees_the_carrier_eV": {"HSE06": 1.52, "DD-r²SCAN": 2.32, "HISS": 2.12, "r²SCAN": 1.2}, "direct_multiphonon_cross_section_at_300_K_cm²": {"HSE06": 1.1e-20, "DD-r²SCAN": 2.1e-18, "HISS": 8.6e-19, "r²SCAN": 9.2e-23}, "its_range_among_the_hybrids_in_decades": 2.3, "in_HSE06": {"coupling_eV_per_u½Å": 0.009, "coupling_taken_at": "Y_Al–v_O(-2)", "Sommerfeld_factor_at_300_K": 0.011, "coefficient_at_300_K_cm³_per_s": 2e-13, "cross_section_cm²": {"150 K": 9e-22, "450 K": 4.9e-20}, "its_activation_energy_near_300_K_eV": 0.1}}, "hole_capture": {"reaction": "Y_Al–v_O(-2) + h⁺ → Y_Al–v_O(-1)", "centre": "attractive", "energy_released_eV": {"HSE06": 7.8, "DD-r²SCAN": 9.09, "HISS": 8.61, "r²SCAN": 7.13}, "barrier_on_the_curves_eV": {"HSE06": "over 2.5", "DD-r²SCAN": "over 2.5", "HISS": "over 2.5", "r²SCAN": "over 2.5"}, "Marcus's_barrier_eV": {"HSE06": "over 2.5", "DD-r²SCAN": "over 2.5", "HISS": "over 2.5", "r²SCAN": "over 2.5"}, "emitted_light_eV": {"HSE06": 6.59, "DD-r²SCAN": 7.83, "HISS": 7.33, "r²SCAN": 5.95}, "its_width_at_0_K_eV": {"HSE06": 0.69, "DD-r²SCAN": 0.7, "HISS": 0.7, "r²SCAN": 0.68}, "doubts_on_the_cross_section": "In HSE06 the capture releases over three times its relaxation energy, where one vibration gives far too little, and other routes usually take over. An attractive centre often captures much faster through its hydrogen-like states.", "direct_multiphonon_cross_section_at_300_K_cm²": {"HSE06": "under 1e-24", "DD-r²SCAN": "under 1e-24", "HISS": "under 1e-24", "r²SCAN": "under 1e-24"}, "in_HSE06": {"coupling_eV_per_u½Å": 0.011, "coupling_taken_at": "Y_Al–v_O(-1)", "Sommerfeld_factor_at_300_K": 31.0}}, "agreement_between_methods": {"the_level_lies": {"in the gap's upper half": "HSE06, DD-r²SCAN, HISS and r²SCAN"}, "the_lower_barrier_on_the_curves_is": {"the electron's": "HSE06, DD-r²SCAN, HISS and r²SCAN"}, "the_electron's_capture_is": {"not inverted": "HSE06, DD-r²SCAN, HISS and r²SCAN"}, "the_hole's_capture_is": {"inverted": "HSE06, DD-r²SCAN, HISS and r²SCAN"}, "range_of_λ_among_the_hybrids_as_percent_of_its_mean": 6}, "atoms_in_HSE06": {"orbital_that_takes_the_carrier": "By Löwdin's projections at x = 0.5 and one k-point, which can make like atoms differ, it has 42% on Y1 (mostly d), 16% on Al1 (mostly s) and 15% on Al3 (mostly p), and 1% on the half of the atoms that is furthest from the defect.", "bonds_and_near_distances_that_change_most_Å_from_-1_to_-2": ["O5–Y1 2.979 → 3.148", "Al2–Al3 2.640 → 2.522", "O6–Al1 2.009 → 2.118", "O7–Y1 3.198 → 3.301", "Al1–O7 2.068 → 2.170", "Al2–Y1 3.028 → 2.932", "O5–Al2 2.043 → 2.138", "Al2–O9 1.909 → 1.999", "Al1–Y1 2.874 → 2.802"], "shortest_distances_between_a_vacancy's_neighbours_Å": ["Al–Al 2.64 → 2.52 (2.65 in the perfect crystal)", "Al–Al 2.66 → 2.65 (2.79 in the perfect crystal)", "Al–Y 2.70 → 2.64 (2.79 in the perfect crystal)", "Al–Y 2.87 → 2.80 (3.22 in the perfect crystal)", "Al–Y 3.03 → 2.93 (3.50 in the perfect crystal)", "Al–Al 3.54 → 3.55 (3.50 in the perfect crystal)"], "columns": "atom | place at x = 0, in Å from the defect's middle | move to x = 1, in Å | moments at x = 0 and 1, in μB", "nearest_atoms": ["Y1 | -0.33 0.60 0.25 | 0.03 -0.03 0.02 | 0.39 0.00", "Al1 | 1.95 -0.52 -1.09 | 0.01 0.07 0.06 | 0.13 0.00", "Al2 | -0.30 -1.87 -1.50 | 0.04 0.04 0.08 | 0.01 0.00", "Al3 | -0.40 -1.95 1.14 | -0.05 0.01 -0.04 | 0.17 0.00", "O1 | -2.33 1.00 -0.30 | 0.01 -0.01 0.00 | 0.01 0.00", "O2 | 0.67 2.44 -0.31 | 0.03 0.01 -0.02 | 0.02 0.00", "O3 | -1.16 -0.49 2.06 | -0.02 0.00 0.03 | 0.04 0.00", "O4 | 1.13 0.90 1.97 | 0.01 0.01 0.01 | 0.00 0.00", "O5 | -1.92 -1.86 -0.25 | -0.16 -0.10 -0.04 | 0.04 0.00", "O6 | 1.28 -1.79 -2.49 | -0.01 -0.01 -0.01 | 0.00 0.00", "O7 | 1.28 0.83 -2.50 | 0.03 0.06 -0.09 | 0.04 0.00", "O8 | 2.75 1.03 -0.27 | 0.09 0.08 -0.01 | 0.03 0.00", "O9 | -1.11 -3.34 -2.40 | 0.01 -0.01 0.00 | 0.00 0.00"]}, "curves_in_HSE06": {"columns": "x | Q in u½Å | the cell's energy in eV above its own minimum, of Y_Al–v_O(-1) | of Y_Al–v_O(-2). Brackets mark a point that the curve leaves out, as one charge's electrons are changing their state there or before it, and a dash one that wasn't obtained.", "points": ["-1.80 | -2.90 | 2.599 | –", "-1.33 | -2.14 | 1.406 | –", "-0.87 | -1.40 | 0.600 | (2.188)", "-0.42 | -0.67 | 0.138 | (1.441)", "0.00 | 0.00 | 0.000 | 0.768", "0.25 | 0.40 | 0.050 | 0.441", "0.50 | 0.81 | 0.202 | 0.200", "0.75 | 1.21 | 0.457 | 0.051", "1.00 | 1.61 | 0.815 | 0.000", "1.42 | 2.29 | 1.646 | 0.144", "1.85 | 2.99 | 2.806 | 0.603", "2.29 | 3.70 | 4.301 | 1.402", "2.76 | 4.45 | 6.197 | 2.598"]}, "host_crystal": {"primitive_cell_Å": ["-4.7596 0.0000 0.0000", "2.3798 -4.1219 0.0000", "-2.3798 1.3740 4.3321"], "supercell_matrix": [[-2, -3, -1], [0, 2, -1], [3, 0, -1]], "nearest_image_Å": 12.7, "means_over_directions_in_r²SCAN": {"optical_permittivity": 3.1, "static_permittivity": 10.1, "mean_longitudinal_optical_phonon_meV": 108}, "masses_of_one_band_and_valley_in_HSE06": {"electron": {"density_of_states": 0.38, "harmonic_mean": 0.38}, "hole": {"density_of_states": 2.1, "harmonic_mean": 0.9}}}, "notes_on_the_results": {"notes_with_values_in_HSE06_unless_they_name_another_method": ["In the search for starts Y_Al–v_O(-2) had another spin within 0.1 eV, so its spin is undecided.", "In r²SCAN the search's lowest Y_Al–v_O(-2) had a net spin of 2 μB, but that method's values here are at HSE06's spin.", "At the other charge's structure Y_Al–v_O(-2) has a lower electronic state than the one whose values are given: by 0.12 eV in DD-r²SCAN (net spin 0 μB), 0.05 eV in HISS (net spin 0 μB) and 0.10 eV in r²SCAN (net spin 0 μB)."]}, "run_times": ["HSE06 relaxation and search for lower electronic states in our DFT code, 3 runs (189 atoms): 22 to 24 s each on one H100.", "HSE06 in our DFT code: both charges' relaxations, the points of both curves, and the searches for lower electronic states (189 atoms): 175 s on one H100.", "HSE06 relaxation of the perfect supercell, and band edges in the primitive cell, in our DFT code (190 atoms): 22 s on one H200.", "HSE06 electron–phonon couplings with the band edges in our DFT code (189 atoms): 124 s on one H100.", "DD-r²SCAN in our DFT code: both charges' relaxations, the points of both curves, and the searches for lower electronic states (189 atoms): 278 s on one H100.", "DD-r²SCAN relaxation of the perfect supercell, and band edges in the primitive cell, in our DFT code (190 atoms): 14 s on one H200.", "HISS in our DFT code: both charges' relaxations, the points of both curves, and the searches for lower electronic states (189 atoms): 203 s on one H100.", "HISS relaxation of the perfect supercell, and band edges in the primitive cell, in our DFT code (190 atoms): 28 s on one H200.", "r²SCAN in our DFT code: both charges' relaxations, the points of both curves, and the searches for lower electronic states (189 atoms): 880 s on 32 vCPUs (AMD EPYC 9755).", "r²SCAN relaxation of the perfect supercell, and band edges in the primitive cell, in our DFT code (190 atoms): 12 s on 32 vCPUs (AMD EPYC)."]}